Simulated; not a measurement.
{"formula": "CsCuCl3", "space_group": "C2/m", "property": "band gap", "method": {"name": "HSE06, without phonons or spin–orbit coupling", "program": "dft", "known_error": "In our tests on 44 magnetic insulators of 3d metals, HSE06 missed the measured gap, mostly an edge of absorption, by 0.7 eV on average, and was usually too wide."}, "notes": ["The least direct gap is taken within one spin.", "Coordinates of k are in the reciprocal axes of the conventional cell.", "The remaining notes are on the crystal's structure and ground state.", "r²SCAN+rVV10 can choose the wrong magnetic order, or give one to a crystal that really has none."], "caution": "The crystal's structure or ground state is in some doubt; see the notes after the results.", "values": {"band_gap_eV": 2.44, "gap_type": "indirect, but nearly direct", "valence_top_at": "zone-boundary point k = (1, 0, 0)", "conduction_bottom_at": "zone-boundary point k = (1, 0, −0.5)", "least_direct_gap_eV": 2.46, "least_direct_gap_at": "zone-boundary point k = (1, 0, 0)", "sizes_of_the_largest_moments_within_atomic_spheres_μB": {"Cu": 0.68}}, "measured": ["Measured on CsCuCl3 (hexagonal, P6122): optical gap 2.2 eV (film, 298 K, direct, UV-Vis Tauc plot).", "Measured on CsCuCl3 (perovskite): optical gap 2.2 eV (film, direct, UV-Vis Tauc plot).", "Measured on CsCuCl3 (phase not stated): ordered moment 0.58 μB (for Cu, 4.2 K, neutron diffraction).", "Measured on CsCuCl3 (P6122): ordered moment 0.58 μB (for Cu, at 4.2 K, by neutron diffraction, on a single crystal)."], "structure": {"cell": {"a": 12.328, "b": 7.062, "c": 6.015, "beta": 93.5}, "sites": [["Cs", "4i", 0.3326, 0, 0.2472], ["Cu", "2a", 0, 0, 0], ["Cu", "2c", 0, 0, 0.5], ["Cl", "4i", 0.1601, 0, 0.7098], ["Cl", "8j", 0.0768, 0.2328, 0.2321]], "relaxed_in": "r²SCAN+rVV10", "starting_structure": "a calculated one from the Materials Project"}, "ground_state": {"method": "r²SCAN+rVV10", "program": "dft", "energy_above_hull_meV_per_atom": 6, "band_gap_eV": 0.59, "magnetic_order": "ferromagnetic"}, "notes_on_the_results": {"notes": ["Both edges belong to the minority spin.", "The remaining notes are on the crystal's structure and ground state.", "The crystal's relaxation began in space group P6_3mc with 10 atoms in the primitive cell, and didn't keep that symmetry.", "The crystal lies 6 meV per atom above another structure of this formula, a measured one (COD 1539944) in space group P6_122."]}, "run_times": {"this_property": ["HSE06 single point with band energies (10 atoms, 30 k-points, bands at 4 k-points, spin-polarised): 33 s on 16 vCPUs (AMD EPYC)."]}}